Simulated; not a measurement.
{"series": "Zr adatoms at a B step (with a triangular microfacet) of metals' close-packed faces", "what_changes": "the substrate's metal", "about": "These values are gathered from the members' own records, and the series may have further members that aren't given here. A pair of members is compared in the methods that have both. The methods disagree on it if two put it in opposite orders, each by more than any stated margin, and it's otherwise too close to tell if one is within that margin. Signs are counted likewise. A percentage is null where the mean size is within the margin. Agreement between methods doesn't show that they're right.", "quantities": [{"quantity": "barrier for hopping along the step's foot, in eV", "methods_and_checks": ["Plane-wave PAW in the DFT code. Sites and paths were searched on a learned potential that was corrected to each member's first method, and were converged in every semilocal one, while any hybrid's values are single points. The steps lie only four to six rows apart, and wider terraces weren't tried. That, the slab's thinness and its k-mesh can each move a small value by a large part of itself. A barrier for hopping is the highest saddle on the lowest route that was found from the adatom's lowest site to a copy of it, less that site's energy. Against 5 measured barriers along steps, r²SCAN+rVV10's median error is 35% (0.27 eV), and against 10 measured Ehrlich–Schwoebel barriers it is 0.15 eV (120% of their mean size), with 0.68 eV the worst. PBEsol's are 39% and 136%, and RPBE's 30% and 98%. Always guessing the median measured value would err by 18% and 0.05 eV (44%), so both miss our marks. It was noticed afterwards that one measured descent probably counts from a trap at the step's brink. Counted so, r²SCAN+rVV10's median error falls to 0.10 eV (85%), which still misses. Real steps have kinks, at which descent can be easier."], "members": [{"member": "Mg(0001)", "note": "Its own record lists a doubt, and the adatom is only metastable on the surface.", "r²SCAN+rVV10": 0.072, "PBEsol": 0.026, "RPBE": 0.067}, {"member": "Al(111)", "note": "Its own record lists a doubt, and the adatom is only metastable on the surface.", "r²SCAN+rVV10": 0.192, "PBEsol": 0.139, "RPBE": 0.164}, {"member": "Ti(0001)", "PBEsol": 0.404, "r²SCAN+rVV10": 0.267, "RPBE": 0.269}, {"member": "Co(0001)", "note": "Its own record lists a doubt.", "RPBE": 0.099, "r²SCAN+rVV10": 0.058}, {"member": "fcc Co(111)", "RPBE": 0.023, "r²SCAN+rVV10": 0.061}, {"member": "Ni(111)", "RPBE": 0.172, "r²SCAN+rVV10": 0.147}, {"member": "Cu(111)", "note": "Its own record lists a doubt, and the adatom is only metastable on the surface.", "r²SCAN+rVV10": 0.208, "PBEsol": 0.198, "RPBE": 0.178}, {"member": "Zr(0001)", "note": "Its own record lists a doubt.", "PBEsol": 0.291, "r²SCAN+rVV10": 0.26, "RPBE": 0.239}, {"member": "Ru(0001)", "note": "Its own record lists a doubt.", "PBEsol": 0.273, "r²SCAN+rVV10": 0.266, "RPBE": 0.25}, {"member": "Rh(111)", "note": "Its own record lists a doubt.", "PBEsol": 0.326, "r²SCAN+rVV10": 0.323, "RPBE": 0.28}, {"member": "Pd(111)", "note": "Its own record lists a doubt, and the adatom is only metastable on the surface.", "PBEsol": 0.389, "r²SCAN+rVV10": 0.437, "RPBE": 0.291}, {"member": "Ag(111)", "note": "Its own record lists a doubt, and the adatom is only metastable on the surface.", "r²SCAN+rVV10": 0.315, "PBEsol": 0.339, "RPBE": 0.27}, {"member": "Hf(0001)", "note": "Its own record lists a doubt.", "PBEsol": 0.133, "r²SCAN+rVV10": 0.096, "RPBE": 0.089}, {"member": "Re(0001)", "r²SCAN+rVV10": 0.125, "PBEsol": 0.109, "RPBE": 0.129}, {"member": "Os(0001)", "r²SCAN+rVV10": 0.44, "PBEsol": 0.44, "RPBE": 0.413}, {"member": "Ir(111)", "note": "Its own record lists a doubt.", "r²SCAN+rVV10": 0.57, "PBEsol": 0.548, "RPBE": 0.501}, {"member": "Pt(111)", "note": "Its own record lists a doubt, and the adatom is only metastable on the surface.", "PBEsol": 0.59, "r²SCAN+rVV10": 0.628, "RPBE": 0.507}], "agreement": {"margin": 0.02, "RPBE against r²SCAN+rVV10": {"on_each_member's_sign": {"agree": 17, "disagree": 0}, "on_each_pair's_order": {"agree": 119, "disagree": 0, "too_close_to_tell": 17}, "mean_difference": -0.0308, "mean_absolute_difference_as_percent_of_the_mean_size": 15.0, "mean_absolute_difference_in_changes_between_members_as_percent_of_their_mean_size": 25.6}, "PBEsol against r²SCAN+rVV10": {"on_each_member's_sign": {"agree": 14, "disagree": 0}, "on_each_pair's_order": {"agree": 80, "disagree": 3, "too_close_to_tell": 8}, "mean_difference": 0.000429, "mean_absolute_difference_as_percent_of_the_mean_size": 11.2, "mean_absolute_difference_in_changes_between_members_as_percent_of_their_mean_size": 26.8}}}, {"quantity": "Ehrlich–Schwoebel barrier, by a hop, in eV", "methods_and_checks": ["Plane-wave PAW in the DFT code. Sites and paths were searched on a learned potential that was corrected to each member's first method, and were converged in every semilocal one, while any hybrid's values are single points. The steps lie only four to six rows apart, and wider terraces weren't tried. That, the slab's thinness and its k-mesh can each move a small value by a large part of itself. An Ehrlich–Schwoebel barrier is the descent's saddle less that of the terrace's hop. Against 5 measured barriers along steps, r²SCAN+rVV10's median error is 35% (0.27 eV), and against 10 measured Ehrlich–Schwoebel barriers it is 0.15 eV (120% of their mean size), with 0.68 eV the worst. PBEsol's are 39% and 136%, and RPBE's 30% and 98%. Always guessing the median measured value would err by 18% and 0.05 eV (44%), so both miss our marks. It was noticed afterwards that one measured descent probably counts from a trap at the step's brink. Counted so, r²SCAN+rVV10's median error falls to 0.10 eV (85%), which still misses. Real steps have kinks, at which descent can be easier."], "members": [{"member": "Mg(0001)", "note": "Its own record lists a doubt, and the adatom is only metastable on the surface.", "r²SCAN+rVV10": 0.751}, {"member": "Al(111)", "note": "Its own record lists a doubt, and the adatom is only metastable on the surface.", "r²SCAN+rVV10": 1.009, "RPBE": 0.822}, {"member": "Ti(0001)", "PBEsol": 1.409, "RPBE": 1.392}, {"member": "Co(0001)", "note": "Its own record lists a doubt.", "RPBE": 0.945, "r²SCAN+rVV10": 1.121}, {"member": "fcc Co(111)", "RPBE": 0.942, "r²SCAN+rVV10": 1.255}, {"member": "Ni(111)", "RPBE": 1.029, "r²SCAN+rVV10": 1.064}, {"member": "Cu(111)", "note": "Its own record lists a doubt, and the adatom is only metastable on the surface.", "r²SCAN+rVV10": 0.962, "PBEsol": 1.123, "RPBE": 0.951}, {"member": "Zr(0001)", "note": "Its own record lists a doubt.", "PBEsol": 1.142, "r²SCAN+rVV10": 1.237, "RPBE": 1.211}, {"member": "Ru(0001)", "note": "Its own record lists a doubt.", "PBEsol": 0.829, "r²SCAN+rVV10": 0.877, "RPBE": 0.736}, {"member": "Rh(111)", "note": "Its own record lists a doubt.", "PBEsol": 0.827, "r²SCAN+rVV10": 0.845, "RPBE": 0.755}, {"member": "Pd(111)", "note": "Its own record lists a doubt, and the adatom is only metastable on the surface.", "PBEsol": 1.2, "r²SCAN+rVV10": 1.254, "RPBE": 1.142}, {"member": "Ag(111)", "note": "Its own record lists a doubt, and the adatom is only metastable on the surface.", "r²SCAN+rVV10": 0.751, "PBEsol": 0.909, "RPBE": 0.695}, {"member": "Hf(0001)", "note": "Its own record lists a doubt.", "PBEsol": 1.411, "r²SCAN+rVV10": 1.366, "RPBE": 1.361}, {"member": "Re(0001)", "r²SCAN+rVV10": 1.292, "PBEsol": 1.292, "RPBE": 1.163}, {"member": "Os(0001)", "r²SCAN+rVV10": 0.842, "PBEsol": 0.773, "RPBE": 0.692}, {"member": "Ir(111)", "note": "Its own record lists a doubt.", "r²SCAN+rVV10": 0.604, "PBEsol": 0.545, "RPBE": 0.513}, {"member": "Pt(111)", "note": "Its own record lists a doubt, and the adatom is only metastable on the surface.", "PBEsol": 0.821, "r²SCAN+rVV10": 0.925, "RPBE": 0.817}], "agreement": {"margin": 0.02, "RPBE against r²SCAN+rVV10": {"on_each_member's_sign": {"agree": 15, "disagree": 0}, "on_each_pair's_order": {"agree": 91, "disagree": 4, "too_close_to_tell": 10}, "mean_difference": -0.109, "mean_absolute_difference_as_percent_of_the_mean_size": 10.6, "mean_absolute_difference_in_changes_between_members_as_percent_of_their_mean_size": 34.5}, "PBEsol against r²SCAN+rVV10": {"on_each_member's_sign": {"agree": 11, "disagree": 0}, "on_each_pair's_order": {"agree": 45, "disagree": 4, "too_close_to_tell": 6}, "mean_difference": -0.00755, "mean_absolute_difference_as_percent_of_the_mean_size": 7.4, "mean_absolute_difference_in_changes_between_members_as_percent_of_their_mean_size": 35.1}}}, {"quantity": "Ehrlich–Schwoebel barrier, by exchange, in eV", "methods_and_checks": ["Plane-wave PAW in the DFT code. Sites and paths were searched on a learned potential that was corrected to each member's first method, and were converged in every semilocal one, while any hybrid's values are single points. The steps lie only four to six rows apart, and wider terraces weren't tried. That, the slab's thinness and its k-mesh can each move a small value by a large part of itself. An Ehrlich–Schwoebel barrier is the descent's saddle less that of the terrace's hop. Against 5 measured barriers along steps, r²SCAN+rVV10's median error is 35% (0.27 eV), and against 10 measured Ehrlich–Schwoebel barriers it is 0.15 eV (120% of their mean size), with 0.68 eV the worst. PBEsol's are 39% and 136%, and RPBE's 30% and 98%. Always guessing the median measured value would err by 18% and 0.05 eV (44%), so both miss our marks. It was noticed afterwards that one measured descent probably counts from a trap at the step's brink. Counted so, r²SCAN+rVV10's median error falls to 0.10 eV (85%), which still misses. Real steps have kinks, at which descent can be easier."], "members": [{"member": "Mg(0001)", "note": "Its own record lists a doubt, and the adatom is only metastable on the surface.", "r²SCAN+rVV10": -0.09}, {"member": "Al(111)", "note": "Its own record lists a doubt, and the adatom is only metastable on the surface.", "r²SCAN+rVV10": 0.031, "RPBE": -0.009}, {"member": "Ti(0001)", "PBEsol": 0.269, "RPBE": 0.321}, {"member": "Co(0001)", "note": "Its own record lists a doubt.", "RPBE": 0.462, "r²SCAN+rVV10": 0.399}, {"member": "fcc Co(111)", "RPBE": 0.421, "r²SCAN+rVV10": 0.607}, {"member": "Ni(111)", "RPBE": 0.162, "r²SCAN+rVV10": 0.272}, {"member": "Cu(111)", "note": "Its own record lists a doubt, and the adatom is only metastable on the surface.", "r²SCAN+rVV10": 0.05, "PBEsol": 0.012, "RPBE": -0.004}, {"member": "Zr(0001)", "note": "Its own record lists a doubt.", "PBEsol": 0.062, "r²SCAN+rVV10": 0.039, "RPBE": 0.072}, {"member": "Ru(0001)", "note": "Its own record lists a doubt.", "PBEsol": 0.597, "r²SCAN+rVV10": 0.572, "RPBE": 0.507}, {"member": "Rh(111)", "note": "Its own record lists a doubt.", "PBEsol": 0.2, "r²SCAN+rVV10": 0.155, "RPBE": 0.121}, {"member": "Pd(111)", "note": "Its own record lists a doubt, and the adatom is only metastable on the surface.", "PBEsol": -0.012, "r²SCAN+rVV10": 0.032, "RPBE": -0.004}, {"member": "Ag(111)", "note": "Its own record lists a doubt, and the adatom is only metastable on the surface.", "r²SCAN+rVV10": 0.021, "PBEsol": 0.002, "RPBE": -0.011}, {"member": "Hf(0001)", "note": "Its own record lists a doubt.", "PBEsol": 0.094, "RPBE": 0.11}, {"member": "Re(0001)", "r²SCAN+rVV10": 1.179, "PBEsol": 1.174, "RPBE": 1.104}, {"member": "Os(0001)", "r²SCAN+rVV10": 1.226, "PBEsol": 1.215, "RPBE": 1.117}, {"member": "Ir(111)", "note": "Its own record lists a doubt.", "r²SCAN+rVV10": 0.517, "PBEsol": 0.533, "RPBE": 0.469}, {"member": "Pt(111)", "note": "Its own record lists a doubt, and the adatom is only metastable on the surface.", "PBEsol": 0.303, "r²SCAN+rVV10": 0.353, "RPBE": 0.315}], "agreement": {"margin": 0.02, "r²SCAN+rVV10 against RPBE": {"on_each_member's_sign": {"agree": 10, "disagree": 0, "too_close_to_tell": 4}, "on_each_pair's_order": {"agree": 76, "disagree": 3, "too_close_to_tell": 12}, "mean_difference": 0.0522, "mean_absolute_difference_as_percent_of_the_mean_size": 19.3, "mean_absolute_difference_in_changes_between_members_as_percent_of_their_mean_size": 15.8}, "PBEsol against RPBE": {"on_each_member's_sign": {"agree": 9, "disagree": 0, "too_close_to_tell": 3}, "on_each_pair's_order": {"agree": 60, "disagree": 0, "too_close_to_tell": 6}, "mean_difference": 0.0277, "mean_absolute_difference_as_percent_of_the_mean_size": 12.7, "mean_absolute_difference_in_changes_between_members_as_percent_of_their_mean_size": 13.4}}}, {"quantity": "energy at the step's foot, from the terrace, in eV", "methods_and_checks": ["Plane-wave PAW in the DFT code. Sites and paths were searched on a learned potential that was corrected to each member's first method, and were converged in every semilocal one, while any hybrid's values are single points. The steps lie only four to six rows apart, and wider terraces weren't tried. That, the slab's thinness and its k-mesh can each move a small value by a large part of itself. It is negative where the step's foot binds the adatom more strongly than the terrace does. It wasn't checked against measurements."], "members": [{"member": "Mg(0001)", "note": "Its own record lists a doubt, and the adatom is only metastable on the surface.", "r²SCAN+rVV10": -0.992}, {"member": "Al(111)", "note": "Its own record lists a doubt, and the adatom is only metastable on the surface.", "r²SCAN+rVV10": -1.169, "PBEsol": -1.153, "RPBE": -1.072}, {"member": "Ti(0001)", "PBEsol": -0.976, "RPBE": -0.862}, {"member": "Co(0001)", "note": "Its own record lists a doubt.", "RPBE": -0.501, "r²SCAN+rVV10": -0.586}, {"member": "fcc Co(111)", "RPBE": -0.361, "r²SCAN+rVV10": -0.513}, {"member": "Ni(111)", "RPBE": -0.813, "r²SCAN+rVV10": -0.954}, {"member": "Cu(111)", "note": "Its own record lists a doubt, and the adatom is only metastable on the surface.", "r²SCAN+rVV10": -1.119, "PBEsol": -1.167, "RPBE": -1.001}, {"member": "Zr(0001)", "note": "Its own record lists a doubt.", "PBEsol": -1.212, "r²SCAN+rVV10": -1.167, "RPBE": -1.065}, {"member": "Ru(0001)", "note": "Its own record lists a doubt.", "PBEsol": -0.733, "r²SCAN+rVV10": -0.675, "RPBE": -0.589}, {"member": "Rh(111)", "note": "Its own record lists a doubt.", "PBEsol": -0.834, "r²SCAN+rVV10": -0.814, "RPBE": -0.685}, {"member": "Pd(111)", "note": "Its own record lists a doubt, and the adatom is only metastable on the surface.", "PBEsol": -1.254, "r²SCAN+rVV10": -1.322, "RPBE": -1.151}, {"member": "Ag(111)", "note": "Its own record lists a doubt, and the adatom is only metastable on the surface.", "r²SCAN+rVV10": -0.94, "PBEsol": -1.097, "RPBE": -0.796}, {"member": "Hf(0001)", "note": "Its own record lists a doubt.", "PBEsol": -1.197, "r²SCAN+rVV10": -1.039, "RPBE": -0.969}, {"member": "Re(0001)", "r²SCAN+rVV10": -0.86, "PBEsol": -0.908, "RPBE": -0.741}, {"member": "Os(0001)", "r²SCAN+rVV10": -0.733, "PBEsol": -0.811, "RPBE": -0.642}, {"member": "Ir(111)", "note": "Its own record lists a doubt.", "r²SCAN+rVV10": -0.965, "PBEsol": -0.974, "RPBE": -0.77}, {"member": "Pt(111)", "note": "Its own record lists a doubt, and the adatom is only metastable on the surface.", "PBEsol": -1.158, "r²SCAN+rVV10": -1.176, "RPBE": -0.951}], "agreement": {"margin": 0.02, "RPBE against r²SCAN+rVV10": {"on_each_member's_sign": {"agree": 15, "disagree": 0}, "on_each_pair's_order": {"agree": 97, "disagree": 2, "too_close_to_tell": 6}, "mean_difference": 0.128, "mean_absolute_difference_as_percent_of_the_mean_size": 13.7, "mean_absolute_difference_in_changes_between_members_as_percent_of_their_mean_size": 18.0}, "PBEsol against r²SCAN+rVV10": {"on_each_member's_sign": {"agree": 12, "disagree": 0}, "on_each_pair's_order": {"agree": 56, "disagree": 4, "too_close_to_tell": 6}, "mean_difference": -0.0433, "mean_absolute_difference_as_percent_of_the_mean_size": 6.0, "mean_absolute_difference_in_changes_between_members_as_percent_of_their_mean_size": 32.1}}}, {"quantity": "adsorption energy at the step's foot, in eV", "methods_and_checks": ["Plane-wave PAW in the DFT code. Sites and paths were searched on a learned potential that was corrected to each member's first method, and were converged in every semilocal one, while any hybrid's values are single points. The steps lie only four to six rows apart, and wider terraces weren't tried. That, the slab's thinness and its k-mesh can each move a small value by a large part of itself. An adsorption energy is from the clean slab and the free atom, and is negative where the atom binds. Against 26 measured adsorption energies of metal atoms, nearly all on metals, r²SCAN+rVV10's median error is 26% (0.53 eV; always guessing the measured median gives 15%), and it binds too strongly in 21. That misses our mark of 10%."], "members": [{"member": "Mg(0001)", "note": "Its own record lists a doubt, and the adatom is only metastable on the surface.", "r²SCAN+rVV10": -3.558, "PBEsol": -4.185, "RPBE": -3.364}, {"member": "Al(111)", "note": "Its own record lists a doubt, and the adatom is only metastable on the surface.", "r²SCAN+rVV10": -5.184, "PBEsol": -5.997, "RPBE": -4.984}, {"member": "Ti(0001)", "PBEsol": -6.975, "r²SCAN+rVV10": -6.023, "RPBE": -5.687}, {"member": "Co(0001)", "note": "Its own record lists a doubt.", "RPBE": -6.236, "r²SCAN+rVV10": -6.606}, {"member": "fcc Co(111)", "RPBE": -6.201, "r²SCAN+rVV10": -6.753}, {"member": "Ni(111)", "RPBE": -6.664, "r²SCAN+rVV10": -6.953}, {"member": "Cu(111)", "note": "Its own record lists a doubt, and the adatom is only metastable on the surface.", "r²SCAN+rVV10": -5.322, "PBEsol": -6.122, "RPBE": -4.743}, {"member": "Zr(0001)", "note": "Its own record lists a doubt.", "PBEsol": -6.607, "r²SCAN+rVV10": -5.744, "RPBE": -5.478}, {"member": "Ru(0001)", "note": "Its own record lists a doubt.", "PBEsol": -8.348, "r²SCAN+rVV10": -7.589, "RPBE": -6.975}, {"member": "Rh(111)", "note": "Its own record lists a doubt.", "PBEsol": -9.015, "r²SCAN+rVV10": -8.306, "RPBE": -7.59}, {"member": "Pd(111)", "note": "Its own record lists a doubt, and the adatom is only metastable on the surface.", "PBEsol": -9.28, "r²SCAN+rVV10": -8.429, "RPBE": -7.777}, {"member": "Ag(111)", "note": "Its own record lists a doubt, and the adatom is only metastable on the surface.", "r²SCAN+rVV10": -4.128, "PBEsol": -5.021, "RPBE": -3.576}, {"member": "Hf(0001)", "note": "Its own record lists a doubt.", "PBEsol": -6.607, "r²SCAN+rVV10": -5.844, "RPBE": -5.472}, {"member": "Re(0001)", "r²SCAN+rVV10": -7.092, "PBEsol": -7.858, "RPBE": -6.554}, {"member": "Os(0001)", "r²SCAN+rVV10": -7.86, "PBEsol": -8.562, "RPBE": -7.225}, {"member": "Ir(111)", "note": "Its own record lists a doubt.", "r²SCAN+rVV10": -8.776, "PBEsol": -9.373, "RPBE": -7.983}, {"member": "Pt(111)", "note": "Its own record lists a doubt, and the adatom is only metastable on the surface.", "PBEsol": -9.678, "r²SCAN+rVV10": -9.096, "RPBE": -8.276}], "agreement": {"margin": 0.02, "all methods": {"on_each_member's_sign": {"agree": 17, "disagree": 0}, "on_each_pair's_order": {"agree": 132, "disagree": 3, "too_close_to_tell": 1}}, "RPBE against r²SCAN+rVV10": {"on_each_member's_sign": {"agree": 17, "disagree": 0}, "on_each_pair's_order": {"agree": 132, "disagree": 3, "too_close_to_tell": 1}, "mean_difference": 0.499, "mean_absolute_difference_as_percent_of_the_mean_size": 7.5, "mean_absolute_difference_in_changes_between_members_as_percent_of_their_mean_size": 12.6}, "PBEsol against r²SCAN+rVV10": {"on_each_member's_sign": {"agree": 14, "disagree": 0}, "on_each_pair's_order": {"agree": 90, "disagree": 0, "too_close_to_tell": 1}, "mean_difference": -0.763, "mean_absolute_difference_as_percent_of_the_mean_size": 11.5, "mean_absolute_difference_in_changes_between_members_as_percent_of_their_mean_size": 6.2}}}]}